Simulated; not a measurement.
{"subject": "2H-MoSe₂ with Ti on 4.17% of the Mo sites (6.7×10²⁰ cm⁻³)", "series": ["Dopants on 4.17% of the Mo sites of 2H-MoSe₂ (6.7×10²⁰ cm⁻³)", "Ti on Mo in 2H-MoSe₂"], "host": {"name": "2H-MoSe₂", "space_group": "P6_3/mmc", "conventional_vectors_ang": {"a": [3.305, 0.0, 0.0], "b": [-1.653, 2.863, 0.0], "c": [0.0, 0.0, 13.093]}, "about": "Its lattice was relaxed beforehand in our DFT code, with r²SCAN+rVV10. It's the bulk layered crystal, and not a monolayer. Where the cell has several layers, only one holds a dopant.", "conduction_edge_at": "0.54 of the way from Γ to K", "valence_edge_at": "Γ"}, "cell": {"about": "One neutral dopant in a periodic cell with the undoped lattice, so the dopants form an ordered array, all of them substitutional, with no pairs, clusters or compensating defects. It doesn't show whether so much can be dissolved, or how much of it would be active in a real sample. In particular, one neutral dopant can't form a negative DX centre by taking another's electron.", "formula": "Mo23Se48Ti", "nearest_dopants_apart_ang": 11.4, "vectors_ang": [[9.916, -5.725, 0.0], [0.0, -11.45, 0.0], [0.0, 0.0, -13.093]]}, "structure": {"method": "r²SCAN+rVV10 in VASP 6.6.1 (our patched build), on a k-mesh of 3×3×3, through Γ, with our own optimiser. PBEsol first relaxed 6 starts with no symmetry in a cell of 72 atoms: the dopant on its site, with its neighbours moved out or in, with a bond broken in either of two ways, and shaken. r²SCAN+rVV10 then relaxed the lowest few there, each with the symmetry that it nearly had, and the best once more with no symmetry and a bond stretched. A form with less symmetry is taken only if it's lower by about 0.03 eV. In r²SCAN+rVV10, a dopant whose valence differs from the replaced atom's began with a moment, and unless one is given lost it, or was lower without it. A hybrid's own relaxation, which wasn't run, might trap a carrier that this leaves free.", "site": "Mo site, beside 6 Se", "point_group": "-6m2", "keeps_the_site's_symmetry": true, "dopant's_move_ang": 0.0, "bonds_ang": ["Se 2.536", "Se 2.536", "Se 2.536", "Se 2.536", "Se 2.536", "Se 2.536"], "the_replaced_atom's_bonds_ang": ["Se 2.530", "Se 2.530", "Se 2.530", "Se 2.530", "Se 2.530", "Se 2.530"], "atoms_near_the_dopant_ang": ["Ti 0.000 0.000 0.000", "Se 1.676 -0.968 1.638", "Se 1.676 -0.968 -1.638", "Se -1.676 -0.968 1.638", "Se -1.676 -0.968 -1.638", "Se 0.000 1.936 1.638", "Se 0.000 1.936 -1.638", "Mo 1.687 -2.889 0.000", "Mo 1.658 2.905 0.000", "Mo 3.345 -0.017 0.000", "Mo -3.345 -0.016 0.000", "Mo -1.687 -2.889 0.000", "Mo -1.658 2.905 0.000", "Se 3.288 1.898 1.655", "Se 3.288 1.898 -1.655", "Se -3.288 1.898 1.655", "Se -3.288 1.898 -1.655", "Se 0.000 -3.796 1.655", "Se 0.000 -3.796 -1.655"]}, "lattice_strain": {"method": "r²SCAN+rVV10 in VASP 6.6.1 (our patched build): the doped cell's stress, less the undoped cell's and corrected for the plane waves' cutoff and the forces left on its atoms, over the host's stiffness. This is the strain that would free the cell, to first order, averaged over the dopant's orientations. It includes the free carriers' own effect. The bands below are at the undoped lattice, and the gap's further change is the undoped host's under this strain, in r²SCAN+rVV10.", "known_error": "Against measured lattices, for 17 dopants in Si, Ge, diamond, GaAs, GaSb and two oxides, the median error in the strain over the dopants' density was 0.25 Å³, or 9%, with every sign right, which passed our check. In those oxides, Nb's in SrTiO₃ was 1% too large, and Sn's in In₂O₃ 37% too small. It has no layered host. ", "mean_linear_strain_percent": -0.02, "by_axis_percent": {"across c": 0.397, "along c": -0.853}, "linear_strain_over_the_dopants'_density_ang3": -0.29, "gap's_further_change_eV": -0.049}, "bands": {"method": "Each method is a self-consistent run in VASP 6.6.1 (our patched build) on the structure above, with a Gaussian smearing of 0.08 eV and no spin–orbit coupling. Our own script unfolds its orbitals by projecting them on the host's Bloch states. A doped cell's band edge is where most of the weight of the host's edge state has gone, so the dopant's own states may lie in the gap beyond it. Where the dopant splits degenerate states, an edge or valley is the mean of those that fold onto one k-point of the cell. Changes are from the same cell with no dopant, and an edge's own shift is against the mean potential at the cores of the host's atoms beyond the dopant's neighbours. A share on an atom is that of the weight within all the atoms' spheres. Carriers count as free where over half of their orbital (or 35%, if that gives a whole number of them) lies on the host's few states nearest the edge, or nearly all on its nearest dozen, and the edge itself holds some. Two filled orbitals that share one such state evenly count as one. The plane waves reach 330 eV, with the PAW files Mo_sv, Se_GW and Ti_sv. The undoped host's Fermi surface for that many carriers comes from fine k-meshes of its primitive cell, in the same method, at 0 K, and gives the rigid bands' values. The unfolded band's shift and slope at 4 pairs of k-points then give the values with the dopant, and those with the same carriers in a uniform background in its place. Those points lie away from the array's Bragg planes, on HSE06's surface for the nearest of 0.5, 1, 2 or 3 carriers in the cell. An ordered array also slows an orbital just by mixing in the host's states that it folds nearby, as a random alloy wouldn't. So the slope is divided by that which the same mixture of up to 14 of the nearest would have in the rigid bands. The Fermi level and the edges keep the array's repulsion between those states, except among nearly level ones, whose mean is taken. The optical mass is ne²/ε₀ωp², with ωp unscreened, so a measured plasma edge lies lower by about √ε∞. It has no enhancement by phonons. None of these functionals has the carriers' dynamical screening, which narrows a real doped crystal's gap, and only the hybrid has part of their exchange. Levels are from the doped cell's valence edge, and their ranges are over the k-points that were run. The dopant's own are the states with over a quarter of their weight on it, within the energies that were looked at. For these levels, an edge that isn't well defined is taken as the undoped cell's, aligned by the potential at the cores, or, in a cell with no free carriers or partly filled band, as its lowest empty level, if that is higher.", "known_error": "The masses missed our check against measured plasma energies: for 10 pairs of host and dopant, HSE06's median error was 32%, and the meta-GGAs' 19 to 34%. In HSE06, Mo in In₂O₃ got no mass, and counts as a miss. P in Ge was within 1%, Sn in In₂O₃ about 10% too light, C in GaAs 45% too heavy, and Nb in SrTiO₃ 65% too light. Two labs' masses for Al in ZnO themselves differ by a factor of 1.8. The rise of the absorption edge, or of the Fermi level over the valence edge, missed our check: for 10 donors in oxides and GaN, HSE06's was always above the measured one, by a median of 0.24 eV, or 82%, and the meta-GGAs' by 0.23 to 0.29 eV. It had the right order in 39 of the 41 pairs of one lab's samples that differ by over 0.05 eV. The gap's narrowing by carriers missed our check: for Si in β-Ga₂O₃ and Zn in GaAs, HSE06 gave only about 12% of that inferred from measurements, and the meta-GGAs about 5%. Which of a dopant's carriers are bound, and its own levels, weren't checked against measurements, and one dopant in a cell can't be a mixture of charge states. Mo on 6.25% of In₂O₃'s In sites has no free electrons here in HSE06, though measured Mo-doped films have 2 to 5×10²⁰ cm⁻³. In our tests on F in ZnO and Al in Si, a cutoff of 620 eV with finer grids moved the meta-GGAs' change of gap, Fermi level and mass by at most 1%. For Al in 54 atoms of Si, a finer k-mesh moved HSE06's by 3%, 1% and under 1%. The array's shape matters. For 147 dopants in two shapes of cell, scaled to one concentration, r²SCAN's change of gap differed by a median of 0.012 eV (28% of it), and for one in ten by over 0.04 eV, or more than its own size. Between two shapes of cell, for 120 donors and acceptors in r²SCAN, the dopant's effect on the Fermi level differed by a median of 0.006 eV (2% of its depth), and for one in ten by over 0.04 eV (9%). Its effect on the mass differed by under 4% of the mass for nine in ten. ", "HSE06, a screened hybrid": {"k_mesh": "2×2×2, shifted off Γ", "spin": "It was run without spin.", "outcome": "The dopant mixes so strongly with the host's valence band that its holes are neither clearly free nor clearly bound, so they are given no number, Fermi level or mass.", "undoped_gap_eV": 1.388, "conduction_edge": {"shift_eV": 0.055, "weight_kept_percent": 97, "on_the_dopant_percent": 0.4, "split_between": [{"shift_eV": 0.006, "weight_percent": 46}, {"shift_eV": 0.084, "weight_percent": 44}]}, "valence_edge": {"note": "It isn't well defined, since the dopant spreads its weight over levels that lie well apart.", "split_between": [{"shift_eV": -0.484, "weight_percent": 20}, {"shift_eV": 0.252, "weight_percent": 78}]}, "gap_between_the_cell's_filled_and_empty_bands_at_the_k_points_run_eV": 0.169, "next_valleys": [{"band": "conduction", "at": "0.25 of the way from K to H", "from_the_edge_when_undoped_eV": 0.17, "change_eV": 0.002}, {"band": "valence", "at": "K", "from_the_edge_when_undoped_eV": 0.272, "change_eV": null}], "impurity_bands_in_the_gap": [{"mean_eV": 0.14, "range_eV": [0.1, 0.25], "filled_percent": 3, "on_the_dopant_percent": 12, "on_its_neighbours_percent": 10, "can_hold_electrons": 2}], "energies_looked_at_eV": [-1.2, 2.5]}, "r²SCAN, a meta-GGA": {"k_mesh": "5×5×5, through Γ", "spin": "It was run without spin.", "outcome": "Each dopant gives 2 free holes to the host's valence band, or 1.3×10²¹ cm⁻³.", "undoped_gap_eV": 0.998, "gap_change_eV": -0.074, "conduction_edge": {"shift_eV": 0.052, "weight_kept_percent": 96, "on_the_dopant_percent": 0.4, "split_between": [{"shift_eV": 0.008, "weight_percent": 46}, {"shift_eV": 0.081, "weight_percent": 46}]}, "valence_edge": {"shift_eV": 0.126, "weight_kept_percent": 87, "on_the_dopant_percent": 4.5, "split_between": [{"shift_eV": -0.531, "weight_percent": 11}, {"shift_eV": 0.126, "weight_percent": 87}]}, "next_valleys": [{"band": "conduction", "at": "0.25 of the way from K to H", "from_the_edge_when_undoped_eV": 0.179, "change_eV": -0.001}, {"band": "valence", "at": "K", "from_the_edge_when_undoped_eV": 0.323, "change_eV": -0.082}], "free_holes": {"undoped_in_a_uniform_background": {"gap_change_eV": 0.014, "fermi_level_below_the_valence_edge_eV": 0.399, "optical_mass_in_electron_masses": 1.0, "unscreened_plasma_energy_eV": 1.36}, "undoped_with_rigid_bands": {"fermi_level_below_the_valence_edge_eV": 0.402, "optical_mass_in_electron_masses": 0.999, "optical_mass_by_axis": {"across c": 0.891, "along c": 1.32}, "unscreened_plasma_energy_eV": 1.36, "states_at_the_fermi_level_per_eV_cm3": 8.7e+21}, "rigid_bands'_change_with_spin_orbit_coupling": {"fermi_level's_depth_eV": -0.019, "optical_mass_percent": 1}}, "notes": ["We couldn't follow the unfolded band at the sampled k-points, where the dopant mixes strongly with it or another band crosses it, so it's given no Fermi level or mass."]}, "TASK, a meta-GGA made for band gaps": {"k_mesh": "5×5×5, through Γ", "spin": "It was run without spin.", "outcome": "The dopant mixes so strongly with the host's valence band that its holes are neither clearly free nor clearly bound, so they are given no number, Fermi level or mass.", "undoped_gap_eV": 1.223, "conduction_edge": {"shift_eV": 0.048, "weight_kept_percent": 96, "on_the_dopant_percent": 0.4, "split_between": [{"shift_eV": 0.004, "weight_percent": 42}, {"shift_eV": 0.079, "weight_percent": 52}]}, "valence_edge": {"note": "It isn't well defined, since the dopant spreads its weight over levels that lie well apart.", "split_between": [{"shift_eV": -0.515, "weight_percent": 13}, {"shift_eV": 0.145, "weight_percent": 85}]}, "gap_between_the_cell's_filled_and_empty_bands_at_the_k_points_run_eV": 0.034, "next_valleys": [{"band": "conduction", "at": "0.25 of the way from K to H", "from_the_edge_when_undoped_eV": 0.032, "change_eV": 0.007}, {"band": "valence", "at": "K", "from_the_edge_when_undoped_eV": 0.33, "change_eV": null}]}, "LAK, a meta-GGA made for gaps and bonding": {"k_mesh": "5×5×5, through Γ", "spin": "It was run without spin.", "outcome": "Each dopant gives 2 free holes to the host's valence band, or 1.3×10²¹ cm⁻³.", "undoped_gap_eV": 1.062, "gap_change_eV": -0.086, "conduction_edge": {"shift_eV": 0.053, "weight_kept_percent": 96, "on_the_dopant_percent": 0.4, "split_between": [{"shift_eV": 0.01, "weight_percent": 47}, {"shift_eV": 0.089, "weight_percent": 49}]}, "valence_edge": {"shift_eV": 0.139, "weight_kept_percent": 86, "on_the_dopant_percent": 4.7, "split_between": [{"shift_eV": -0.516, "weight_percent": 12}, {"shift_eV": 0.139, "weight_percent": 86}]}, "next_valleys": [{"band": "conduction", "at": "0.25 of the way from K to H", "from_the_edge_when_undoped_eV": 0.172, "change_eV": 0.002}, {"band": "valence", "at": "K", "from_the_edge_when_undoped_eV": 0.315, "change_eV": -0.073}], "free_holes": {"undoped_in_a_uniform_background": {"gap_change_eV": 0.003, "fermi_level_below_the_valence_edge_eV": 0.407, "optical_mass_in_electron_masses": 0.986, "unscreened_plasma_energy_eV": 1.37}, "undoped_with_rigid_bands": {"fermi_level_below_the_valence_edge_eV": 0.402, "optical_mass_in_electron_masses": 0.983, "optical_mass_by_axis": {"across c": 0.883, "along c": 1.27}, "unscreened_plasma_energy_eV": 1.37, "states_at_the_fermi_level_per_eV_cm3": 8.9e+21}}, "notes": ["We couldn't follow the unfolded band at the sampled k-points, where the dopant mixes strongly with it or another band crosses it, so it's given no Fermi level or mass."]}, "agreement": "The methods that give one agree on the number of free carriers. At the undoped lattice the gap narrows in r²SCAN and LAK."}, "run_times": ["PBEsol relaxation of a doped cell in VASP, 6 runs (72 atoms): 537 to 1,213 s each on 16 vCPUs (AMD EPYC, Intel Xeon).", "r²SCAN+rVV10 relaxation of a doped cell in VASP, 2 runs (72 atoms): 1,001 to 2,577 s each on 32 vCPUs (Intel Xeon).", "r²SCAN bands of the doped cell in VASP (72 atoms): 1,186 s on 32 vCPUs (Intel Xeon).", "r²SCAN+rVV10 stress of the doped cell in VASP (72 atoms): 1,414 s on 32 vCPUs (Intel Xeon).", "r²SCAN+rVV10 stress of the undoped cell in VASP (72 atoms): 1,333 s on 32 vCPUs (AMD EPYC).", "r²SCAN bands of the undoped cell in VASP (72 atoms): 1,508 s on 32 vCPUs (Intel Xeon).", "r²SCAN bands of the undoped cell with carriers in a uniform background in VASP (72 atoms): 1,020 s on 32 vCPUs (Intel Xeon).", "TASK bands of the doped cell in VASP (72 atoms): 1,438 s on 32 vCPUs (AMD EPYC).", "TASK bands of the undoped cell in VASP (72 atoms): 1,127 s on 32 vCPUs (Intel Xeon).", "TASK bands of the undoped cell with carriers in a uniform background in VASP (72 atoms): 1,348 s on 32 vCPUs (AMD EPYC).", "LAK bands of the doped cell in VASP (72 atoms): 1,360 s on 32 vCPUs (AMD EPYC).", "LAK bands of the undoped cell in VASP (72 atoms): 1,465 s on 32 vCPUs (AMD EPYC).", "LAK bands of the undoped cell with carriers in a uniform background in VASP (72 atoms): 961 s on 32 vCPUs (AMD EPYC).", "HSE06 bands of the doped cell in VASP (72 atoms): 6,438 s on 32 vCPUs (AMD EPYC).", "HSE06 bands of the undoped cell in VASP (72 atoms): 8,403 s on 32 vCPUs (AMD EPYC).", "HSE06 bands of the undoped cell with carriers in a uniform background in VASP (72 atoms): 7,305 s on 32 vCPUs (AMD EPYC)."]}